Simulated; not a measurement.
{"formula": "FeSO4·H2O", "space_group": "C2/c", "property": "relaxed structure and ground state", "method": {"name": "BEEF-vdW", "program": "VASP 6.6.1", "in_general": "The crystal is relaxed with density functional theory in VASP, a plane-wave PAW code, using BEEF-vdW, a nonlocal van der Waals functional that was trained on molecules, solids and surfaces, with spin. DFT starts from a learned potential's guess (PET-MAD or PET-OMat) where that lies near the starting structure, and from the starting structure too where the guess goes far. A few collinear magnetic orders are tried wherever a moment survives, and the relaxation keeps the starting symmetry unless such an order lowers it. All this is at 0 K, for perfectly ordered crystals, without zero-point energy, spin–orbit coupling or a Hubbard U. VASP gives the energies, forces and stresses, and our own optimiser moves the atoms and the cell, with the stress corrected for the finite cutoff."}, "values": {"volume_Å3_per_atom": 10.85, "density_g_per_cm3": 2.89, "formation_energy_eV_per_atom": -1.155, "band_gap_eV": 0.75, "least_direct_gap_eV": 0.75, "magnetic_order": "antiferromagnetic", "net_spin_moment_μB_per_formula_unit": 0.0, "largest_atomic_spin_moment_μB": 3.4}, "structure": {"cell": {"a": 7.127, "b": 7.779, "c": 7.8, "beta": 115.43}, "sites": [["Fe", "4c", 0.25, 0.25, 0], ["H", "8f", 0.0838, 0.0311, 0.7088], ["S", "4e", 0, 0.4134, 0.25], ["O", "4e", 0, 0.8947, 0.25], ["O", "8f", 0.0196, 0.3055, 0.1027], ["O", "8f", 0.1891, 0.473, 0.8387]], "relaxed_in": "BEEF-vdW", "starting_structure": "a measured one from the Crystallography Open Database", "before_relaxation": {"space_group": "C2/c", "cell": {"a": 7.116, "b": 7.518, "c": 7.599, "beta": 116.31}, "sites": [["Fe", "4c", 0.25, 0.25, 0], ["H", "8f", 0.0475, 0.0166, 0.6871], ["S", "4e", 0, 0.3962, 0.25], ["O", "4e", 0, 0.8989, 0.25], ["O", "8f", 0.0289, 0.2839, 0.1058], ["O", "8f", 0.1868, 0.4918, 0.8499]]}}, "measured": ["Measured at 298 K: a = 7.116 Å, b = 7.518 Å, c = 7.599 Å and β = 116.31° (Kaduk, Acta Crystallographica B, 2002; COD 2103101). The relaxed volume is 7.2% larger. In the measured cell, the relaxed fractional coordinates put every atom but H within 0.18 Å of its measured place, and every H within 0.27 Å. A measured place of H is often rough, above all where it was found with X-rays, which hardly see H and put it too near the atom that it is bonded to."], "notes_on_the_results": {"notes": ["Relaxed FeSO₄·H₂O: space group C2/c, 18 atoms in the primitive cell, 10.85 Å³ per atom, 2.89 g/cm³", "Neighbours: Fe has 6 O (2 at 2.08, 2 at 2.16 and 2 at 2.29 Å) [FeO₆ octahedron, uneven bonds, angles 86 to 94°]. H has 1 O at 0.98 Å, and faces 1 O at 1.86 Å (O–H···O 156°). S has 4 O (2 at 1.48 and 2 at 1.51 Å). O1 has 2 H at 0.98 Å (108° apart) and 2 Fe at 2.29 Å (Fe–O–Fe 121°). O2 has 1 S at 1.48 Å and 1 Fe at 2.16 Å (S–O–Fe 138°). O3 has 1 S at 1.51 Å and 1 Fe at 2.08 Å (S–O–Fe 133°). The shortest Fe–Fe distance is 4.00 Å.", "DFT ends in this structure both from the starting structure and from a learned potential's guess.", "Formation energy: −1.155 eV per atom, from ferromagnetic bcc Fe (space group Im-3m), H₂ molecules, orthorhombic S₈ (space group Fddd) and O₂ molecules.", "Magnetism: antiferromagnetic, with no net moment. Spins are opposed in all of the Fe–Fe pairs at 4.00 Å and in all at 5.27 Å. The spins form alternating (100) layers, 3.2 Å apart. The moments within atomic spheres, whose radii are about 0.4 of each atom's shortest bond and so grow with it, are Fe ±3.40 μB.", "This is the lowest state found from ten collinear starts. On the structure relaxed from parallel spins, rougher runs with fewer k-points give the states these energies in meV per Fe, by the share of Fe–Fe pairs that are opposed: this order (all at 4.00 Å and all at 5.27 Å), −14.0; all at 4.00 Å and half at 5.27 Å, −10.9; half at 4.00 Å and half at 5.27 Å, −9.9; half at 4.00 Å and all at 5.27 Å, −8.6; parallel, 0. With the full k-points, and relaxed only where that promised a gain, this state lies 14.8 meV per Fe below parallel spins. Relaxing this order promised next to no gain, so its structure is the one to which the parallel start relaxed. The list leaves out further states, from −8.4 up.", "Band gap (BEEF-vdW): 0.75 eV, direct. That is in the zone of the magnetic cell, which is twice as large as the crystal's primitive cell and folds its bands."]}, "run_times": {"this_calculation": ["VASP, BEEF-vdW single point, 18 runs: from 38 s (18 atoms, 48 k-points, light settings) to 18 min (36 atoms, 60 k-points, spin-polarised) on 32 vCPUs (AMD EPYC), summing to 1.7 h.", "The learned potential PET-OMat, finite-difference Hessian to precondition DFT's relaxation, 2 runs (18 atoms): 14 s each on 4 vCPUs (AMD EPYC).", "VASP, BEEF-vdW relaxation, 2 runs (18 atoms, spin-polarised): 11 min (48 k-points, 6 steps) and 13 min (32 k-points, 10 steps) on 32 vCPUs.", "VASP, BEEF-vdW single point with band energies (36 atoms, 60 k-points, bands at 170 k-points, spin-polarised): 55 min on 32 vCPUs (AMD EPYC).", "Together these used 96 vCPU-hours."]}}